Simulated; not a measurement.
{"formula": "Ti2VCuN", "space_group": "P4/mmm", "property": "Bader charges", "method": {"name": "r²SCAN, with Bader's analysis of the density", "program": "our DFT code", "known_error": "In our tests on over 100 crystals, our DFT code's and VASP's mean charges of an element differed by 0.01 e in the median, and by about 0.3 e at most, in perchlorates, where our DFT code's match a calculation with all the electrons."}, "notes": ["A Bader charge is not an oxidation state: in a salt it's usually smaller, and in an alloy it also counts how the atoms share the space.", "Our own script averages the atoms' charges, and gives any maximum of the density on a bond between two like atoms of a non-metal or metalloid to those atoms.", "Electrons between the atoms, as in an electride, count as an atom's unless the density has a maximum there.", "The remaining notes are on the crystal's structure and ground state.", "r²SCAN can give a metal moments that are too large, or that the real one lacks, and can choose the wrong order."], "values": {"mean_charges_e": {"Ti": 1.36, "V": 0.85, "Cu": -1.53, "N": -2.03}, "mean_basin_volumes_Å3": {"Ti": 10.6, "V": 12.1, "Cu": 20.6, "N": 10.8}}, "structure": {"cell": {"a": 4.073, "c": 3.896}, "sites": [["Ti", "2e", 0, 0.5, 0.5], ["V", "1a", 0, 0, 0], ["Cu", "1c", 0.5, 0.5, 0], ["N", "1b", 0, 0, 0.5]], "relaxed_in": "r²SCAN", "starting_structure": "a calculated one from the Alexandria database"}, "ground_state": {"method": "r²SCAN", "program": "our DFT code", "energy_above_hull_meV_per_atom": 65, "magnetic_order": "antiferromagnetic"}, "run_times": {"this_property": ["Our DFT code, r²SCAN single point with Bader charges (10 atoms, 648 k-points, spin-polarised): 69 s on 4 vCPUs (Intel Xeon)."]}}